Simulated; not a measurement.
{"formula": "CeCoGe3", "space_group": "I4mm", "property": "electric field gradients and quadrupole couplings", "method": {"name": "r²SCAN", "program": "dft", "known_error": "In our tests on 74 crystals, none a known magnet or with a U, 83 quadrupole couplings lay typically 10% from the measured ones, but small ones can be far off, and in four salts with nearly degenerate d orbitals Fe's Mössbauer splittings were mostly 1.6 to 3 times too large."}, "notes": ["The gradients are for atoms at rest. Vzz is the tensor's principal value of largest size. A coupling is the size of eQVzz/h, for the isotope's tabulated quadrupole moment Q (Stone, IAEA, INDC(NDS)-0833, 2021). A site's number counts its element's sites in the structure's order.", "Spin–orbit coupling is left out, which can move the gradients at and beside Ce. In our tests it moved some heavy elements' by next to nothing, and Bi's in Bi₂Se₃ by over half.", "The gradients are those of the magnetic state, whose order, uneven filling of the orbitals or slight distortion can give a site a gradient or an asymmetry that the structure's symmetry forbids. Where it makes a site's atoms differ, the largest is given. An NQR line leaves out the hyperfine field of that order, which would split it.", "The remaining notes are on the crystal's structure and ground state.", "r²SCAN leaves the 4f electron of trivalent Ce at the Fermi level, which can make an insulator a metal. A partly filled 4f shell has several states in r²SCAN, and a calculation can end in one that is up to 0.1 eV per atom above the lowest.", "r²SCAN can give a metal moments that are too large, or that the real one lacks, and can choose the wrong order."], "caution": "Some of these results are doubtful; see the notes after them.", "values": {"sites": {"Ce": {"Vzz_1e21_V_per_m2": null}, "Co": {"Vzz_1e21_V_per_m2": -2.66, "asymmetry": 0.02, "Vzz_axis": "along c (towards a neighbouring Ge)", "isotope": "59Co", "quadrupole_coupling_size_MHz": 27.0, "highest_NQR_line_MHz": 5.79}, "Ge1": {"Vzz_1e21_V_per_m2": -6.45, "asymmetry": 0.0, "isotope": "73Ge", "quadrupole_coupling_size_MHz": 30.6, "highest_NQR_line_MHz": 5.09}, "Ge2": {"Vzz_1e21_V_per_m2": 16.1, "asymmetry": 0.34, "isotope": "73Ge", "quadrupole_coupling_size_MHz": 76.5, "highest_NQR_line_MHz": 12.6}}}, "structure": {"cell": {"a": 4.298, "c": 9.782}, "sites": [["Ce", "2a", 0, 0, 0], ["Co", "2a", 0, 0, 0.333], ["Ge", "2a", 0, 0, 0.5658], ["Ge", "4b", 0, 0.5, 0.2401]], "relaxed_in": "r²SCAN", "starting_structure": "a measured one from the Crystallography Open Database"}, "ground_state": {"method": "r²SCAN", "program": "dft", "energy_above_hull_meV_per_atom": 0, "magnetic_order": "antiferromagnetic"}, "notes_on_the_results": {"notes": ["In 10²¹ V/m², Vzz comes out as +0.52 (asymmetry 0.08) at Ce. That isn't given as a value, since the f shell may be partly filled, and this calculation can't be relied on for which of its orbitals are filled.", "By Löwdin's projections, Co's d orbitals hold 8.02 electrons, and dxy + dx²−y² − (dxz + dyz)/2 − dz² is −0.07, with z along the axis of Vzz. These counts move charge from anions to cations, so they compare only between sites with like neighbours, and to about 0.03 electron. A positive imbalance makes Vzz more positive, but uneven p orbitals, which aren't counted, often outweigh it.", "At Ge1 and Ge2, a coarser mesh of k-points may change the gradient by up to a quarter, or by 0.04 × 10²¹ V/m² where it is small."]}, "run_times": {"this_property": ["r²SCAN single point with electric field gradients (10 atoms, 2,304 k-points, spin-polarised): 38 min on 32 vCPUs (Intel Xeon).", "r²SCAN single point with electric field gradients (10 atoms, 1,080 k-points, spin-polarised): 6.5 min on 16 vCPUs (AMD EPYC).", "r²SCAN single point (10 atoms, 512 k-points, spin-polarised): 6.1 min on 16 vCPUs (AMD EPYC).", "Together these used 24 vCPU-hours."]}}